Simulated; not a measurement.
{"step": "cyclo[CH2CH2CH2CH2CH2CH2CH2CH2]* → cyclo[CH2CH2CH2CH2CH2CH2CH2CH]* + H*", "face": "η₂-CuAl(001)", "about": "Part of a network of reactions for the thermal atomic layer deposition of CuAl on itself. The slab was cut from the crystal at rev-vdW-DF2's lattice (a = 12.064, b = 4.085, c = 6.914 Å), and is 11.3 Å thick, with its lowest 70% of atoms held and Al and Cu outermost. That cell is monoclinic, with β = 124.9°. In rev-vdW-DF2 it had the lowest surface energy of 43 endings of 6 low-index faces that aren't polar, each in its smallest cell, at chemical potentials midway between those of the film's equilibria with its two neighbouring solids. In rev-vdW-DF2's tests of this slab with Cl, CO and an adatom, a finer k-mesh than the energies' moved an energy of adsorption by up to 0.02 eV (1.6%), a wider cell (where the site was the same) by 0.01 eV (1.1%), and more held layers by 0.05 eV (3.6%), where the percentages are of those energies' mean size. The film is taken to be this form of the crystal, though it may grow in another, or be amorphous.", "method": "Plane-wave PAW DFT in our DFT code. rev-vdW-DF2 made the structures and vibrations, from starts that learned potentials proposed, and r²SCAN+rVV10, optB88-vdW and RPBE are single points on those structures. optB88-vdW is close kin to rev-vdW-DF2, so their agreement shows little, and RPBE has no dispersion, so it binds large fragments too weakly. A star marks what is adsorbed. Each fragment is alone in its cell on a clean face, where a film that grows is crowded and rough. Energies are electronic, with no zero-point energy unless they say so. The slab is Al60Cu55, with its lowest 80 atoms held, in a cell of 1.23 nm² by 30 Å, with a dipole correction. Its k-mesh is 2×2 shifted for structures and 3×3 shifted for energies, which are extrapolated from a Gaussian smearing of 0.2 eV. Each energy had a search for lower electronic states. rev-vdW-DF2's also tested for a magnet, and the other methods have spin only where it found one. Wavenumbers are with the slab held still, so by the reduced mass the stretch of a bond to one of its atoms is too low, by up to about half where that atom is much the lighter. Reactants and products are each at their lowest found, and apart, from runs that aren't among those timed here. Free molecules and solids were relaxed in rev-vdW-DF2 too, in cells and meshes of their own, and each method has one cutoff for them and the slab. Atoms count as bonded within 1.22 times the sum of their covalent radii plus 0.1 Å, and hollows of different stacking aren't told apart.", "search": "The learned potential PET-MAD began 18 scans and 40 guesses with the bonds half made, and refined the lowest, which it also tried at 24 other places. Another learned potential climbed from 32 copies of the lowest tops. DFT tried 3 of the lowest paths, and a lower one may exist. Moves between sites and conformers are taken to be faster than the step. One calculator jumped between all these structures, which is the likely cause of any warning on its trajectory's energy.", "known_errors": ["Against 15 barriers of small molecules on Ru, Rh, Ir and NiAl, derived from measurements (three are those of functionals that match molecular beams, one of them RPBE), the mean absolute error was 0.41 eV (46% of the mean size) in rev-vdW-DF2, 0.50 (55%) in r²SCAN+rVV10, 0.35 (39%) in optB88-vdW and 0.16 (18%) in RPBE. On average rev-vdW-DF2 put the 7 from the gas 0.56 eV (77%) too low, the 5 splittings on the surface 0.29 eV (31%) too low and the 3 recombinations 0.28 eV (22%) too high. In rev-vdW-DF2, 29 differences between them of over 0.2 eV (0.87 on average) were 58% off, and 86% had the right sign. So rev-vdW-DF2 missed our pass mark (0.2 eV and 25%, with differences under 50% off and 85% right in sign). RPBE met it. Trends between faces are barely tested. No measured case had a halogen, a precursor or a large ligand, or was on Mo or a silicide.", "A random 162 steps were searched again on PET-MAD alone, about three times as hard and from another seed. In rev-vdW-DF2 its top was over 0.1 eV lower (about 14% of a typical barrier) in 24, and that much higher in 11. Only 10 of the lower ones were converged saddles that lead to the products, and those were at most 0.5 eV lower.", "As a test of the program alone, VASP made r²SCAN+rVV10 single points on the same structures for 1099 steps of smaller fragments without spin. Its barriers differed from our DFT code's by a mean 0.004 eV (0.6% of their mean size), and by at most 0.03."], "outcome": "The top is a saddle that was converged on DFT's forces, with a negative curvature along its mode. DFT relaxations from its two sides gave the structures before and after it. Those could stop at 0.05 eV/Å, so either may be a shelf and no true minimum.", "top_above_the_reactants_eV": {"rev-vdW-DF2": 1.43, "r²SCAN+rVV10": 1.5, "optB88-vdW": 1.48, "RPBE": 1.6, "range": "0.17 eV, 11% of their mean size (0.07 eV without RPBE)"}, "top_above_the_free_molecule_eV": {"rev-vdW-DF2": 0.85, "r²SCAN+rVV10": 0.89, "optB88-vdW": 0.77, "RPBE": 1.89, "range": "1.12 eV, 102% of their mean size (0.12 eV without RPBE)", "signs": "agree"}, "reaction_energy_eV": {"rev-vdW-DF2": 0.01, "r²SCAN+rVV10": 0.11, "optB88-vdW": -0.06, "RPBE": 0.21, "range": "0.27 eV, of values near zero (0.17 eV without RPBE)", "signs": "differ"}, "rates": {"about": "By transition-state theory, at kT/h over the highest in free energy of the top and the two sides, with no tunnelling, diffusion or count of equivalent paths. Where two fragments meet, a constant is per site, and is to be multiplied by both coverages. The adsorbate's atoms vibrate harmonically on a rigid slab, with imaginary modes and those under 50 cm⁻¹ raised to that, which understates the entropy of what is loosely bound.", "°C": [200, 300, 400], "forward": {"rev-vdW-DF2_zero_point_change_to_the_top_eV": -0.18, "rev-vdW-DF2_prefactor_over_the_top_at_300_°C_per_s": "7.8e+11", "log10_rate_constant_per_s": {"rev-vdW-DF2": [-1.5, 0.9, 2.6], "r²SCAN+rVV10": [-2.3, 0.2, 2.0], "optB88-vdW": [-2.1, 0.4, 2.2], "RPBE": [-3.3, -0.6, 1.3], "range": [1.8, 1.5, 1.3], "range_without_RPBE": [0.8, 0.7, 0.6]}}, "backward": {"rev-vdW-DF2_zero_point_change_to_the_top_eV": -0.01, "rev-vdW-DF2_prefactor_over_the_top_at_300_°C_per_s": "7.0e+12", "log10_rate_constant_per_s": {"rev-vdW-DF2": [-2.1, 0.5, 2.4], "r²SCAN+rVV10": [-1.9, 0.7, 2.6], "optB88-vdW": [-3.5, -0.6, 1.4], "RPBE": [-1.8, 0.8, 2.6], "range": [1.7, 1.4, 1.2], "range_without_RPBE": [1.6, 1.3, 1.2]}}, "from_the_gas": {"about": "Of an ideal gas that is trapped at every collision, and then either leaves or takes this step, on 15 sites a nm².", "collisions_per_site_and_s_at_10_Pa": [7600.0, 6900.0, 6400.0], "log10_chance_per_collision": {"rev-vdW-DF2": [-12.0, -10.6, -9.5], "r²SCAN+rVV10": [-12.5, -11.0, -9.9], "optB88-vdW": [-11.2, -9.9, -8.9], "RPBE": [-23.1, -19.7, -17.3], "range": [11.9, 9.8, 8.4], "range_without_RPBE": [1.3, 1.1, 1.0]}}}, "in_rev-vdW-DF2": {"apart": {"cyclo[CH2CH2CH2CH2CH2CH2CH2CH2]*": "no bond to the slab", "cyclo[CH2CH2CH2CH2CH2CH2CH2CH]*": "C to 1 Al", "H*": "H to 1 Al"}, "along_the_path": {"before": {"eV_against_the_top_on_the_structures_mesh": -1.25, "parting_C19–H20_Å": 1.11, "bonded": "no bond to the slab"}, "top": {"eV_against_the_top_on_the_structures_mesh": 0.0, "parting_C19–H20_Å": 1.67, "bonded": "C to 1 Al; H to 1 Al and 1 Cu"}, "after": {"eV_against_the_top_on_the_structures_mesh": -0.75, "parting_C19–H20_Å": 2.73, "bonded": "C to 1 Al; H to 1 Al and 1 Cu"}}, "at_the_top": {"bonds_to_the_slab_Å": {"C19–Al(s)": [2.22], "H20–Al(s)": [1.75], "H20–Cu(s)": [1.78]}, "own_bonds_Å": {"C1–C4": 1.54, "C4–C7": 1.54, "C7–C10": 1.54, "C10–C13": 1.53, "C13–C16": 1.55, "C16–C19": 1.52, "C1–C22": 1.54, "C19–C22": 1.52}, "bader_charge_e": -0.65, "bader_charges_e": {"C1": 0.05, "C4": 0.05, "C7": 0.05, "C10": 0.04, "C13": 0.05, "C16": 0.04, "C19": -0.38, "C22": 0.04}, "work_function_eV": {"clean": 4.09, "with_it": 3.82}, "d_band_centre_of_the_bonded_atoms_when_clean_eV": -3.45, "largest_move_of_a_slab_atom_Å": 0.33, "wavenumbers_cm-1": "1021i 37 49 56 90 104 139 175 217 243 267 313 333 402 460 501 629 702 717 744 770 800 808 821 876 927 949 967 974 1017 1071 1083 1098 1111 1121 1169 1208 1211 1236 1256 1274 1277 1310 1316 1325 1335 1339 1345 1353 1394 1403 1415 1427 1432 1435 1448 1466 2787 2860 2868 2892 2905 2908 2910 2918 2926 2933 2936 2943 2954 2972 2991", "structure_Å": "C1 0.00 0.00 4.62; H2 0.02 0.99 5.11; H3 0.88 -0.53 5.01; C4 -1.31 -0.71 5.05; H5 -1.19 -1.08 6.08; H6 -2.10 0.06 5.09; C7 -1.84 -1.84 4.15; H8 -2.82 -2.14 4.55; H9 -2.05 -1.42 3.16; C10 -0.98 -3.12 4.02; H11 -1.23 -3.78 4.87; H12 -1.31 -3.66 3.11; C13 0.54 -2.96 4.01; H14 0.86 -2.51 4.96; H15 0.99 -3.98 4.01; C16 1.17 -2.18 2.83; H17 2.19 -1.85 3.11; H18 1.34 -2.90 2.00; C19 0.38 -1.02 2.26; H20 1.68 -0.60 1.31; H21 -0.60 -1.42 1.92; C22 0.20 0.23 3.11; H23 1.09 0.88 2.99; H24 -0.65 0.82 2.72; Al(s) 0.40 -0.49 0.11; Cu(s) 2.90 -0.25 0.05"}}, "notes": ["In RPBE the reactant lies above the free molecule at this structure, so that method's rates here mean little.", "No barrier was sought between the gas and its adsorbed state."], "run_times": ["a search for a fragment's poses with the learned potential PET-MAD (139 atoms): 952 s on 16 vCPUs (Intel Xeon).", "a search for a step's saddles with the learned potential PET-MAD (139 atoms): 2,131 s on 16 vCPUs (AMD EPYC).", "rev-vdW-DF2 search for a saddle and its ends in our DFT code, with the learned potential PET-MAD choosing the steps, 2 runs (139 atoms): 819 to 1,628 s each on 16 vCPUs (AMD EPYC).", "rev-vdW-DF2 relaxation of a slab in our DFT code (115 atoms): 109 s on 16 vCPUs (Intel Xeon).", "rev-vdW-DF2 single point on a slab in our DFT code, with a search for lower electronic states, 3 runs (115 to 139 atoms): 36 to 1,028 s each on 16 vCPUs (AMD EPYC, Intel Xeon).", "r²SCAN+rVV10 single point on a slab in our DFT code, with a search for lower electronic states, 2 runs (115 to 139 atoms): 228 to 299 s each on 16 vCPUs (AMD EPYC, Intel Xeon).", "optB88-vdW single point on a slab in our DFT code, with a search for lower electronic states, 2 runs (115 to 139 atoms): 110 to 135 s each on 16 vCPUs (AMD EPYC, Intel Xeon).", "RPBE single point on a slab in our DFT code, with a search for lower electronic states, 2 runs (115 to 139 atoms): 85 to 120 s each on 16 vCPUs (AMD EPYC, Intel Xeon).", "searches for saddles and their ends with a learned potential, and not DFT (139 atoms): 10 s on one shared H100.", "rev-vdW-DF2 force constants of an adsorbate by finite differences in our DFT code, 4 runs (139 atoms): 947 to 2,498 s each on 16 vCPUs (AMD EPYC, Intel Xeon)."]}